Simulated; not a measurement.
{"step": "Mo(C6H6)2* → Mo(cyclo[CCHCHCHCHCH])(C6H6)* + H*", "covered_by": "Mo*, 32 in the cell, or 19.4 a nm²", "abbreviations": {"C6H6": "benzene, C6H6"}, "face": "tetragonal MoSi₂(112)", "about": "Part of a network of reactions for the thermal atomic layer deposition of MoSi2 on itself. The slab was cut from the crystal at rev-vdW-DF2's lattice (a = 3.215, c = 7.867 Å), and is 8.3 Å thick, with its lowest 57% of atoms held and Si outermost. In rev-vdW-DF2 it had the lowest surface energy of 19 endings of 9 low-index faces that aren't polar, each in its smallest cell, at chemical potentials midway between those of the film's equilibria with its two neighbouring solids. In rev-vdW-DF2's tests of this slab with Cl, CO and an adatom, a finer k-mesh than the energies' moved an energy of adsorption by up to 0.02 eV (1.8%), a wider cell (where the site was the same) by 0.03 eV (2.3%), and more held layers by 0.09 eV (7.4%), where the percentages are of those energies' mean size. Its outer atoms shift off their symmetric places, in patterns that lie within 0.02 eV a cell of one another. The film is taken to be this form of the crystal, though it may grow in another, or be amorphous.", "method": "Plane-wave PAW DFT in our DFT code. rev-vdW-DF2 made the structures and vibrations, from starts that learned potentials proposed, and r²SCAN+rVV10, optB88-vdW and RPBE are single points on those structures. optB88-vdW is close kin to rev-vdW-DF2, so their agreement shows little. RPBE has no dispersion, so it binds large fragments too weakly, to the slab and to each other. A star marks what is adsorbed. Energies are electronic, with no zero-point energy unless they say so. PET-MAD ran with D3 dispersion. The slab is Mo32Si80, with its lowest 64 atoms held, in a cell of 1.65 nm² by 27.5 Å, with a dipole correction. Its k-mesh is 2×2 shifted for structures and 2×2 shifted for energies, which are extrapolated from a Gaussian smearing of 0.2 eV. Each energy had a search for lower electronic states. rev-vdW-DF2's also tested for a magnet, and the other methods have spin only where it found one. In a bond or a structure the slab's atoms are marked (s) and the layer's (l), and z is from the slab's highest atom under the layer alone. Atoms count as bonded within 1.22 times the sum of their covalent radii plus 0.1 Å, and hollows of different stacking aren't told apart. Wavenumbers are with the slab held still, so by the reduced mass the stretch of a bond to one of its atoms is too low, by up to about half where that atom is much the lighter. The layer is held still too, so the stretch of a heavy atom's bond to one of its light atoms can be several times too low. The layer serves as the surface. Its atoms stay near their places in the lowest arrangement found in which all touch the slab, and none of the slab's moves by over about 1.8 Å. Each energy is taken against that layer alone. Whatever the equation names is added to the whole layer. Whether such a layer would form, or last at a process's temperature, isn't tested here. Each reactant and product is at its lowest found, in a cell of its own with the whole layer. But Mo(C6H6)2* was sought by landing the free molecule, so a lower form may lie behind a barrier. A path may pass through such a form, and the values still count from the given one.", "the_layer_alone_in_rev-vdW-DF2": {"copies_by_their_bonds": {"Mo to 2 Si": 8, "Mo to 1 Mo and 3 Si": 8, "Mo to 2 Mo and 5 Si": 8, "Mo to 1 Si": 8}, "contacts_of_bonding_length_between_copies": {"Mo–Mo": 88}}, "search": "The learned potential PET-MAD began 18 scans and 40 guesses with the bonds half made, and refined the lowest. Another search began from a low pose of Mo(C6H6)2* that DFT had relaxed. DFT tried only the lowest few paths, and a lower one may exist. Moves between sites are taken to be faster than the step.", "known_errors": ["Against 15 barriers of small molecules on Ru, Rh, Ir and NiAl, derived from measurements (three are those of functionals that match molecular beams, one of them RPBE), the mean absolute error was 0.41 eV (46% of the mean size) in rev-vdW-DF2, 0.50 (55%) in r²SCAN+rVV10, 0.35 (39%) in optB88-vdW and 0.16 (18%) in RPBE. On average rev-vdW-DF2 put the 7 from the gas 0.56 eV (77%) too low, the 5 splittings on the surface 0.29 eV (31%) too low and the 3 recombinations 0.28 eV (22%) too high. In rev-vdW-DF2, 29 differences between them of over 0.2 eV (0.87 on average) were 58% off, and 86% had the right sign. So rev-vdW-DF2 missed our pass mark (0.2 eV and 25%, with differences under 50% off and 85% right in sign). RPBE met it. Trends between faces are barely tested. No measured case had a halogen, a precursor or a large ligand, or was on Mo or a silicide.", "In all 26 whole reactions that were checked against tabulated enthalpies (of metal halides, carbonyls and RuO₄), all four methods put the way from the gaseous precursor to the film too far uphill, by a mean 1.6 to 1.9 eV a molecule (47% to 57% of the mean size). Their spread doesn't show this error, and how it's shared among the steps is unknown.", "That check is of clean faces. Among spectators only two values were checked, water's binding among O on Ru and CO's barrier to burning among O on Rh (with 0.44 of a layer, against the measured 0.5), and the mean absolute error was 0.18 eV (20% of the mean size) in rev-vdW-DF2, 0.33 (37%) in r²SCAN+rVV10, 0.18 (21%) in optB88-vdW and 0.27 (30%) in RPBE. These are too few for a pass.", "A lower arrangement may exist. A fragment that is no step's reactant has seldom had such a start.", "Of 161 random states and tops on covered faces, a search twice as long from another seed found one lower by over 0.1 eV for 29 (18%), by 1.12 eV at most, and only a higher one for 25. It found one for 1 of the 2 that had none.", "In 14 random cases with no spin in the narrower cells, VASP's r²SCAN+rVV10 gave the saddles' heights over their two ends within 0.008 eV of this program's on average (1.0% of their mean size), and 0.04 eV at worst."], "outcome": "The top is a saddle that was converged on DFT's forces, with a negative curvature along its mode. DFT relaxations from its two sides gave the structures before and after it. Those could stop at 0.05 eV/Å, so either may be a shelf and no true minimum.", "top_above_the_reactants_eV": {"covered": {"rev-vdW-DF2": 0.59, "r²SCAN+rVV10": 0.65, "optB88-vdW": 0.62, "RPBE": 0.63, "range": "0.06 eV, 10% of their mean size (0.06 eV without RPBE)"}}, "top_above_the_free_molecule_eV": {"covered": {"rev-vdW-DF2": -5.97, "r²SCAN+rVV10": -6.56, "optB88-vdW": -5.72, "RPBE": -3.0, "range": "3.56 eV, 67% of their mean size (0.84 eV without RPBE)", "signs": "agree"}}, "rates": {"about": "By transition-state theory, at kT/h over the highest in free energy of the top and the two sides, with no tunnelling, diffusion or count of equivalent paths. Where two fragments meet, a constant is per site, and is to be multiplied by both coverages. The adsorbate's atoms vibrate harmonically on a rigid slab, with imaginary modes and those under 50 cm⁻¹ raised to that, which understates the entropy of what is loosely bound. They leave out the layer's own vibrations and the entropy of its arrangements. The products apart have no energy here, so no rise to them is counted.", "°C": [200, 300, 400], "forward": {"rev-vdW-DF2_zero_point_change_to_the_top_eV": -0.17, "rev-vdW-DF2_prefactor_over_the_top_at_300_°C_per_s": "1.2e+13", "log10_rate_constant_per_s": {"rev-vdW-DF2": [8.5, 9.4, 10.0], "r²SCAN+rVV10": [7.9, 8.8, 9.6], "optB88-vdW": [8.2, 9.1, 9.8], "RPBE": [8.0, 9.0, 9.7], "range": [0.6, 0.6, 0.4], "range_without_RPBE": [0.6, 0.6, 0.4]}}, "from_the_gas": {"about": "Of an ideal gas that is trapped at every collision, and then either leaves or takes this step, on 15 sites a nm².", "collisions_per_site_and_s_at_10_Pa": [5100.0, 4600.0, 4300.0], "log10_chance_per_collision": {"rev-vdW-DF2": [0.0, 0.0, 0.0], "r²SCAN+rVV10": [0.0, 0.0, 0.0], "optB88-vdW": [0.0, 0.0, 0.0], "RPBE": [0.0, 0.0, 0.0], "range": [0.0, 0.0, 0.0], "range_without_RPBE": [0.0, 0.0, 0.0]}}}, "in_rev-vdW-DF2": {"apart": {"Mo(C6H6)2*": "Mo to 7 Mo; C to 1 Mo (×6); C to 2 Mo (×3); C to 3 Mo; H to 1 Mo"}, "along_the_path": {"before": {"eV_against_the_top_on_the_structures_mesh": -0.57, "parting_C18–H19_Å": 1.14, "bonded": "Mo to 7 Mo; C to 1 Mo (×6); C to 2 Mo (×3); C to 3 Mo; H to 1 Mo"}, "top": {"eV_against_the_top_on_the_structures_mesh": 0.0, "parting_C18–H19_Å": 1.62, "bonded": "Mo to 7 Mo; C to 1 Mo (×6); C to 2 Mo (×3); C to 3 Mo; H to 1 Mo"}, "after": {"eV_against_the_top_on_the_structures_mesh": -0.61, "parting_C18–H19_Å": 2.89, "bonded": "Mo to 7 Mo; C to 1 Mo (×6); C to 2 Mo (×3); C to 3 Mo; H to 2 Mo"}}, "at_the_top": {"bonds_to_the_slab_Å": {"Mo1–Mo(l)": [2.6, 2.63, 2.75, 2.86, 2.91, 2.99, 3.15], "C2–Mo(l)": [2.31], "C4–Mo(l)": [2.19], "C10–Mo(l)": [2.18], "C12–Mo(l)": [2.43, 2.44], "C14–Mo(l)": [2.31], "C16–Mo(l)": [2.28, 2.38], "C18–Mo(l)": [2.23, 2.24, 2.4], "H19–Mo(l)": [1.79], "C20–Mo(l)": [2.12], "C22–Mo(l)": [2.31, 2.51], "C24–Mo(l)": [2.31]}, "own_bonds_Å": {"C2–C4": 1.47, "Mo1–C6": 2.48, "C4–C6": 1.46, "Mo1–C8": 2.36, "C6–C8": 1.42, "C8–C10": 1.46, "C2–C12": 1.45, "C10–C12": 1.46, "Mo1–C14": 2.55, "C14–C16": 1.48, "C16–C18": 1.52, "C18–C20": 1.47, "C20–C22": 1.47, "Mo1–C24": 2.36, "C14–C24": 1.49, "C22–C24": 1.5}, "bader_charge_e": -2.34, "bader_charges_e": {"Mo1": 0.48, "C2": -0.19, "C4": -0.22, "C6": -0.16, "C8": -0.18, "C10": -0.22, "C12": -0.21, "C14": -0.24, "C16": -0.29, "C18": -0.44, "C20": -0.2, "C22": -0.24, "C24": -0.31}, "work_function_eV": {"the_layer_alone": 4.36, "with_it": 3.93}, "wavenumbers_cm-1": "990i 71 105 132 145 165 172 185 217 250 266 276 294 332 335 385 398 439 479 501 532 537 546 551 559 576 578 651 695 697 714 741 752 756 795 814 831 837 840 851 898 901 907 929 965 975 1049 1059 1080 1096 1114 1124 1133 1212 1254 1262 1266 1296 1303 1328 1333 1349 1403 1627 2633 2915 2990 3006 3010 3024 3027 3028 3035 3062 3063", "structure_Å": "Mo1 0.00 0.00 3.29; C2 1.81 -3.43 4.41; H3 2.52 -4.23 4.61; C4 2.24 -2.07 4.77; H5 3.19 -1.99 5.31; C6 1.21 -1.11 5.15; H7 1.52 -0.23 5.72; C8 -0.17 -1.45 5.14; H9 -0.86 -0.82 5.72; C10 -0.62 -2.80 4.83; H11 -1.51 -3.18 5.36; C12 0.40 -3.78 4.47; H13 0.17 -4.83 4.65; C14 1.06 2.13 4.22; H15 1.59 1.78 5.11; C16 1.66 3.33 3.58; H17 2.67 3.56 4.01; C18 0.88 4.63 3.46; H19 1.55 5.93 4.16; C20 -0.42 4.67 4.15; H21 -0.63 5.44 4.90; C22 -1.16 3.40 4.15; H23 -2.12 3.41 4.68; C24 -0.42 2.10 4.27; H25 -0.87 1.48 5.06; Mo(l) 1.98 1.56 2.18; Mo(l) -1.93 -0.45 1.60; Mo(l) -1.05 -2.91 2.70; Mo(l) 0.21 0.78 0.41; Mo(l) 0.84 -1.56 1.34; Mo(l) 2.69 -1.05 2.88; Mo(l) -1.41 2.23 2.18; Mo(l) 1.30 -3.89 2.21; Mo(l) 1.07 3.90 1.35; Mo(l) 1.95 6.31 2.45; Mo(l) -1.12 4.94 2.17"}}, "notes": ["On the clean face's lowest proposed path DFT found no saddle, as it only falls towards the products, so there is no top to compare.", "Mo(C6H6)2* is bound differently on the clean face (no bond to the slab), so the two faces' values are of unlike states."], "doubts": ["Some of these results are doubtful; see the notes after them."], "notes_on_the_results": {"doubts": ["Mo(C6H6)2* moves distant atoms of the slab or the layer by up to 1.56 Å, so its energy may include a change of the face itself.", "In rev-vdW-DF2 1 of 4 starts of Mo(C6H6)2* didn't stay as they were. The lowest of those moved an atom of the surface by 1.6 Å, 0.18 eV below the given state, which may be short-lived.", "The top moves distant atoms of the slab or the layer by up to 1.56 Å, so its energy may include a change of the face itself."]}, "run_times": ["a search for a fragment's layers with the learned potential PET-MAD (150 atoms): 8,400 s on 16 vCPUs (Intel Xeon).", "anneals by molecular dynamics, and relaxations with a learned potential, and not DFT (144 atoms): 134 s on one shared H100.", "relaxations with a learned potential, and not DFT (144 atoms): 2 s on one shared H100.", "rev-vdW-DF2 relaxation of a slab in our DFT code, 5 runs (144 atoms): 317 to 1,580 s each on 16 vCPUs (AMD EPYC, Intel Xeon).", "rev-vdW-DF2 single point on a slab in our DFT code, with a search for lower electronic states, 4 runs (144 to 169 atoms): 48 to 390 s each on 16 vCPUs (AMD EPYC, Intel Xeon).", "a search for a fragment's poses with the learned potential PET-MAD (169 atoms): 2,444 s on 16 vCPUs (AMD EPYC).", "a search for a step's saddles with the learned potential PET-MAD, 2 runs (169 atoms): 2,248 to 3,540 s each on 16 vCPUs (AMD EPYC).", "rev-vdW-DF2 search for a saddle and its ends in our DFT code, with the learned potential PET-MAD choosing the steps, 2 runs (169 atoms): 1,212 to 1,976 s each on 16 vCPUs (AMD EPYC, Intel Xeon).", "r²SCAN+rVV10 single point on a slab in our DFT code, with a search for lower electronic states, 2 runs (144 to 169 atoms): 170 to 431 s each on 16 vCPUs (AMD EPYC, Intel Xeon).", "optB88-vdW single point on a slab in our DFT code, with a search for lower electronic states, 2 runs (144 to 169 atoms): 63 to 177 s each on 16 vCPUs (AMD EPYC, Intel Xeon).", "RPBE single point on a slab in our DFT code, with a search for lower electronic states, 2 runs (144 to 169 atoms): 46 to 95 s each on 16 vCPUs (AMD EPYC, Intel Xeon).", "rev-vdW-DF2 force constants of an adsorbate by finite differences in our DFT code, 5 runs (169 atoms): 848 to 1,739 s each on 16 vCPUs (AMD EPYC, Intel Xeon)."]}